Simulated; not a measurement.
{"series": "Ions by the loss of H from InH₃₋ₙMeₙ, in the gas", "what_changes": "the number of H ligands that Me replaces, n", "about": "These values are gathered from the members' own records, and the series may have further members that aren't given here. A pair of members is compared in the methods that have both. The methods disagree on it if two put it in opposite orders, each by more than any stated margin, and it's otherwise too close to tell if one is within that margin. Signs are counted likewise. A percentage is null where the mean size is within the margin. Agreement between methods doesn't show that they're right.", "quantities": [{"quantity": "the threshold at 0 K of dissociative attachment, with the electron on what is lost, in eV", "methods_and_checks": ["A threshold is the least energy that an electron has to bring for the parts at rest, with no barrier or resonance calculated, and a negative one means that the step gives out energy. Single points in PySCF, in a triple-zeta basis with diffuse functions (quadruple zeta for CCSD(T)), on ωB97X-D3(BJ) structures, with a shared spin–orbit shift and, unless the value is vertical, zero-point energy. A member may never have been made. Each ion has the lowest form that any start reached. Other isomers weren't searched for, and may lie lower. Thresholds of attachment aren't checked against measurements."], "members": [{"member": "e⁻ + InH3 → InH2 + H⁻", "ωB97M-V": 2.3, "PBE0-D3(BJ)": 2.33, "r²SCAN-D4": 2.25, "B2GP-PLYP-D3(BJ)": 2.44, "CCSD(T)": 2.32}, {"member": "e⁻ + InH2Me → InHMe + H⁻", "ωB97M-V": 2.29, "PBE0-D3(BJ)": 2.31, "r²SCAN-D4": 2.23, "B2GP-PLYP-D3(BJ)": 2.43, "CCSD(T)": 2.31}, {"member": "e⁻ + InHMe2 → InMe2 + H⁻", "ωB97M-V": 2.29, "PBE0-D3(BJ)": 2.3, "r²SCAN-D4": 2.21, "B2GP-PLYP-D3(BJ)": 2.4, "CCSD(T)": 2.3}], "agreement": {"margin": 0.05, "all methods": {"on_each_member's_sign": {"agree": 3, "disagree": 0}, "on_each_pair's_order": {"agree": 0, "disagree": 0, "too_close_to_tell": 3}}, "PBE0-D3(BJ) against ωB97M-V": {"on_each_member's_sign": {"agree": 3, "disagree": 0}, "on_each_pair's_order": {"agree": 0, "disagree": 0, "too_close_to_tell": 3}, "mean_difference": 0.02, "mean_absolute_difference_as_percent_of_the_mean_size": 0.9, "mean_absolute_difference_in_changes_between_members_as_percent_of_their_mean_size": null}, "r²SCAN-D4 against ωB97M-V": {"on_each_member's_sign": {"agree": 3, "disagree": 0}, "on_each_pair's_order": {"agree": 0, "disagree": 0, "too_close_to_tell": 3}, "mean_difference": -0.0633, "mean_absolute_difference_as_percent_of_the_mean_size": 2.8, "mean_absolute_difference_in_changes_between_members_as_percent_of_their_mean_size": null}, "B2GP-PLYP-D3(BJ) against ωB97M-V": {"on_each_member's_sign": {"agree": 3, "disagree": 0}, "on_each_pair's_order": {"agree": 0, "disagree": 0, "too_close_to_tell": 3}, "mean_difference": 0.13, "mean_absolute_difference_as_percent_of_the_mean_size": 5.7, "mean_absolute_difference_in_changes_between_members_as_percent_of_their_mean_size": null}, "CCSD(T) against ωB97M-V": {"on_each_member's_sign": {"agree": 3, "disagree": 0}, "on_each_pair's_order": {"agree": 0, "disagree": 0, "too_close_to_tell": 3}, "mean_difference": 0.0167, "mean_absolute_difference_as_percent_of_the_mean_size": 0.7, "mean_absolute_difference_in_changes_between_members_as_percent_of_their_mean_size": null}}}, {"quantity": "the threshold at 0 K of dissociative ionisation, in eV", "methods_and_checks": ["A threshold is the least energy that an electron has to bring for the parts at rest, with no barrier or resonance calculated, and a negative one means that the step gives out energy. Single points in PySCF, in a triple-zeta basis with diffuse functions (quadruple zeta for CCSD(T)), on ωB97X-D3(BJ) structures, with a shared spin–orbit shift and, unless the value is vertical, zero-point energy. A member may never have been made. Each ion has the lowest form that any start reached. Other isomers weren't searched for, and may lie lower. The check that follows covers only the members that are marked as within it. On 16 measured thresholds of dissociative ionisation (of halomethanes, three hydrides and three carbonyls), ωB97M-V is off by a mean of 0.25 eV (2.1%), which passes the limit of 3% that was set beforehand, as do its trends."], "members": [{"member": "e⁻ + InH3 → InH2⁺ + H + 2 e⁻", "ωB97M-V": 9.72, "PBE0-D3(BJ)": 9.62, "r²SCAN-D4": 9.72, "B2GP-PLYP-D3(BJ)": 9.6, "CCSD(T)": 9.72}, {"member": "e⁻ + InH2Me → InHMe⁺ + H + 2 e⁻", "ωB97M-V": 9.27, "PBE0-D3(BJ)": 9.13, "r²SCAN-D4": 9.22, "B2GP-PLYP-D3(BJ)": 9.12, "CCSD(T)": 9.27}, {"member": "e⁻ + InHMe2 → InMe2⁺ + H + 2 e⁻", "ωB97M-V": 8.87, "PBE0-D3(BJ)": 8.69, "r²SCAN-D4": 8.78, "B2GP-PLYP-D3(BJ)": 8.7, "CCSD(T)": 8.87}], "agreement": {"margin": 0.05, "all methods": {"on_each_member's_sign": {"agree": 3, "disagree": 0}, "on_each_pair's_order": {"agree": 3, "disagree": 0}}, "PBE0-D3(BJ) against ωB97M-V": {"on_each_member's_sign": {"agree": 3, "disagree": 0}, "on_each_pair's_order": {"agree": 3, "disagree": 0}, "mean_difference": -0.14, "mean_absolute_difference_as_percent_of_the_mean_size": 1.5, "mean_absolute_difference_in_changes_between_members_as_percent_of_their_mean_size": 9.4}, "r²SCAN-D4 against ωB97M-V": {"on_each_member's_sign": {"agree": 3, "disagree": 0}, "on_each_pair's_order": {"agree": 3, "disagree": 0}, "mean_difference": -0.0467, "mean_absolute_difference_as_percent_of_the_mean_size": 0.5, "mean_absolute_difference_in_changes_between_members_as_percent_of_their_mean_size": 10.6}, "B2GP-PLYP-D3(BJ) against ωB97M-V": {"on_each_member's_sign": {"agree": 3, "disagree": 0}, "on_each_pair's_order": {"agree": 3, "disagree": 0}, "mean_difference": -0.147, "mean_absolute_difference_as_percent_of_the_mean_size": 1.6, "mean_absolute_difference_in_changes_between_members_as_percent_of_their_mean_size": 5.9}, "CCSD(T) against ωB97M-V": {"on_each_member's_sign": {"agree": 3, "disagree": 0}, "on_each_pair's_order": {"agree": 3, "disagree": 0}, "mean_difference": 0.0, "mean_absolute_difference_as_percent_of_the_mean_size": 0.0, "mean_absolute_difference_in_changes_between_members_as_percent_of_their_mean_size": 0.0}}}, {"quantity": "the threshold at 0 K of dissociative attachment, with the electron on what remains, in eV", "methods_and_checks": ["A threshold is the least energy that an electron has to bring for the parts at rest, with no barrier or resonance calculated, and a negative one means that the step gives out energy. Single points in PySCF, in a triple-zeta basis with diffuse functions (quadruple zeta for CCSD(T)), on ωB97X-D3(BJ) structures, with a shared spin–orbit shift and, unless the value is vertical, zero-point energy. A member may never have been made. Each ion has the lowest form that any start reached. Other isomers weren't searched for, and may lie lower. Thresholds of attachment aren't checked against measurements."], "members": [{"member": "e⁻ + InH3 → InH2⁻ + H", "ωB97M-V": 1.71, "PBE0-D3(BJ)": 1.59, "r²SCAN-D4": 1.62, "B2GP-PLYP-D3(BJ)": 1.63, "CCSD(T)": 1.63}, {"member": "e⁻ + InH2Me → InHMe⁻ + H", "ωB97M-V": 1.8, "PBE0-D3(BJ)": 1.69, "r²SCAN-D4": 1.7, "B2GP-PLYP-D3(BJ)": 1.69, "CCSD(T)": 1.7}, {"member": "e⁻ + InHMe2 → InMe2⁻ + H", "ωB97M-V": 1.82, "PBE0-D3(BJ)": 1.73, "r²SCAN-D4": 1.72, "B2GP-PLYP-D3(BJ)": 1.68, "CCSD(T)": 1.7}], "agreement": {"margin": 0.05, "all methods": {"on_each_member's_sign": {"agree": 3, "disagree": 0}, "on_each_pair's_order": {"agree": 1, "disagree": 0, "too_close_to_tell": 2}}, "PBE0-D3(BJ) against ωB97M-V": {"on_each_member's_sign": {"agree": 3, "disagree": 0}, "on_each_pair's_order": {"agree": 2, "disagree": 0, "too_close_to_tell": 1}, "mean_difference": -0.107, "mean_absolute_difference_as_percent_of_the_mean_size": 6.0, "mean_absolute_difference_in_changes_between_members_as_percent_of_their_mean_size": 27.3}, "r²SCAN-D4 against ωB97M-V": {"on_each_member's_sign": {"agree": 3, "disagree": 0}, "on_each_pair's_order": {"agree": 2, "disagree": 0, "too_close_to_tell": 1}, "mean_difference": -0.0967, "mean_absolute_difference_as_percent_of_the_mean_size": 5.4, "mean_absolute_difference_in_changes_between_members_as_percent_of_their_mean_size": 9.1}, "B2GP-PLYP-D3(BJ) against ωB97M-V": {"on_each_member's_sign": {"agree": 3, "disagree": 0}, "on_each_pair's_order": {"agree": 1, "disagree": 0, "too_close_to_tell": 2}, "mean_difference": -0.11, "mean_absolute_difference_as_percent_of_the_mean_size": 6.2, "mean_absolute_difference_in_changes_between_members_as_percent_of_their_mean_size": 54.5}, "CCSD(T) against ωB97M-V": {"on_each_member's_sign": {"agree": 3, "disagree": 0}, "on_each_pair's_order": {"agree": 2, "disagree": 0, "too_close_to_tell": 1}, "mean_difference": -0.1, "mean_absolute_difference_as_percent_of_the_mean_size": 5.6, "mean_absolute_difference_in_changes_between_members_as_percent_of_their_mean_size": 36.4}}}]}